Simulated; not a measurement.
{"formula": "Y2CO", "space_group": "C2/c", "property": "plasma frequency and Fermi velocity", "method": {"name": "r²SCAN", "program": "The DFT code and BoltzTraP2 26.3.1", "known_error": "In our tests on 28 metals, its plasma frequencies missed the measured ones by 13% in the median and were mostly too high, most of all in the magnets Fe and FeSn, at 1.7 and 2.6 times the measured."}, "notes": ["BoltzTraP2 interpolated the bands from 5450 irreducible k-points. The sums over the Fermi surface are at 300 K, without spin–orbit coupling. The plasma frequency is Drude's, unscreened. All electrons are taken to have one mean free path λ, which isn't calculated. Correlations that make electrons heavier are left out."], "caution": "Some of these results are doubtful; see the notes after them.", "values": {"plasma_frequency_eV": 0.84, "rms_fermi_velocity_1e5_m_per_s": 3.04, "resistivity_times_mean_free_path_1e-16_ohm_m2": 245, "lowest_plasma_frequency_eV": 0.7, "highest_plasma_frequency_eV": 0.95, "resistivity_times_mean_free_path_along_best_axis_1e-16_ohm_m2": 213, "resistivity_times_mean_free_path_along_worst_axis_1e-16_ohm_m2": 332}, "structure": {"cell": {"a": 7.002, "b": 14.03, "c": 6.082, "beta": 124.99}, "sites": [["Y", "8f", 0.246, 0.0622, 0.2418], ["Y", "8f", 0.2498, 0.1873, 0.7578], ["C", "4e", 0, 0.6864, 0.25], ["C", "4e", 0, 0.9384, 0.25], ["O", "4e", 0, 0.1882, 0.25], ["O", "4e", 0, 0.437, 0.25]], "relaxed_in": "r²SCAN", "starting_structure": "a calculated one from the Alexandria database"}, "ground_state": {"method": "r²SCAN", "program": "dft", "energy_above_hull_meV_per_atom": 0, "magnetic_order": "none"}, "notes_on_the_results": {"notes": ["The plasma frequency is 0.95 eV at 17° from the normal to the ab plane, 0.86 along b and 0.70 at 17° from a, with a root mean square of 0.84. On their own k-mesh, these sums have 0.045 states per eV and atom at the Fermi level.", "The resistivity times λ is 213 × 10⁻¹⁶ Ω m² along b, 222 at 14° from [101] and 332 at 4° from [10−1], with a harmonic mean of 245.", "In this method it has few carriers, whose number rests on a slight overlap of the bands, so these figures are only rough.", "The remaining notes are on the crystal's structure and ground state.", "The ground state's bands, in r²SCAN, touch or overlap only slightly, and that functional can close a real gap."]}, "run_times": {"this_property": ["r²SCAN single point with band energies, 13 runs (16 atoms, 180 k-points): from 12 s (bands at 104 k-points) to 61 s (bands at 1,363 k-points) on 16 vCPUs (AMD EPYC), summing to 7.6 min.", "BoltzTraP2, band interpolation and Boltzmann transport, 4 runs (16 atoms, 5 bands): from 3 s (104 irreducible k-points) to 17 s (1,960 irreducible k-points) on 4 vCPUs (AMD EPYC), summing to 27 s.", "BoltzTraP2, band interpolation and Boltzmann transport (16 atoms, 5 bands, 5,450 irreducible k-points): 77 s on 32 vCPUs (AMD EPYC).", "Together these used 2.7 vCPU-hours."]}}